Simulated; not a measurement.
{"formula": "Sc3AgIn2", "space_group": "P4/mmm", "property": "magnetic moments under pressure", "method": {"name": "r²SCAN, from cells of slightly less and more volume with the shape and atoms relaxed, at 0 K", "program": "dft", "known_error": "In our tests of r²SCAN on three strongly magnetic metals, the net moment's fall with pressure was within 12% of the measured one in two of them, but three times too small in YFe₂, and in 29 crystals whose d ln m/d ln V was 1 or more, another meta-GGA found no magnetic order in half, and typically differed by a factor of two in the rest."}, "notes": ["The remaining notes are on the crystal's structure and ground state.", "r²SCAN can give a metal moments that are too large, or that the real one lacks, and can choose the wrong order."], "values": {"log_moment_slope_with_log_volume": 0.48, "hydrostatic_bulk_modulus_GPa": 76.4}, "structure": {"cell": {"a": 3.353, "c": 11.514}, "sites": [["Sc", "1a", 0, 0, 0], ["Sc", "2g", 0, 0, 0.3486], ["Ag", "1d", 0.5, 0.5, 0.5], ["In", "2h", 0.5, 0.5, 0.1765]], "relaxed_in": "r²SCAN", "starting_structure": "a calculated one from the Alexandria database"}, "ground_state": {"method": "r²SCAN", "program": "dft", "energy_above_hull_meV_per_atom": 19, "magnetic_order": "antiferromagnetic"}, "notes_on_the_results": {"notes": ["With 2% less and more volume (steps of 0.02 in ln V), and the shape and atoms relaxed, in the same magnetic order, the pressure changes by +1.60 and −1.46 GPa, which is a bulk modulus of 76.4 GPa. Each 1% of volume changes a by 0.35% and c by 0.29%.", "The integral of the spin density's size, which is 0.19 μB per atom, changes by −0.96% when squeezed and by +0.96% when stretched, so d ln m/d ln V is 0.48."]}, "run_times": {"this_property": ["r²SCAN relaxation in a fixed cell, 5 runs (12 atoms, 484 k-points, spin-polarised): from 22 s (1 step) to 42 s (3 steps) on 16 vCPUs (AMD EPYC), summing to 2.6 min."]}}